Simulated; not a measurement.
{"formula": "KCeAuS3", "space_group": "Cmcm", "property": "refractive index and optical absorption", "method": {"name": "r²SCAN+rVV10 by independent particles, moved to HSE06's gap, without excitons, local fields, phonons or spin–orbit coupling", "program": "dft", "known_error": "In our tests on 54 crystals with direct gaps over 1.2 eV, it missed the refractive index measured below the gap by 3% on average, while Abbe numbers were about a quarter too high, and absorption near the edge was often only half the measured."}, "notes": ["If p, d or f levels of Au form a band edge, spin–orbit coupling mixes them, which can brighten a weak or forbidden transition, though not one that parity forbids, and can shrink the spread between polarisations. r²SCAN+rVV10 misplaces the f levels of Ce, so the transitions from or to them are unreliable.", "The onsets share the error of HSE06's gap. In our three tests on gaps that end in an empty f level, HSE06 without spin–orbit coupling lay 0 to 1.1 eV above the measured optical gap.", "Coordinates of k are in the reciprocal axes of the conventional cell.", "The remaining notes are on the crystal's structure and ground state.", "r²SCAN leaves the 4f electron of trivalent Ce at the Fermi level, which can make an insulator a metal. A partly filled 4f shell has several states in r²SCAN, and a calculation can end in one that is up to 0.1 eV per atom above the lowest.", "With spin–orbit coupling a gap in r²SCAN+rVV10 is usually too narrow, so it needn't be nearer the real one than the gap without."], "caution": "Some of these results are doubtful; see the notes after them.", "values": {"refractive_index_at_long_wavelengths": 2.61, "electronic_permittivity": 6.8, "refractive_index_at_589_nm": 3.47, "refractive_index_at_589_nm_by_polarisation": {"along a": 3.63, "along b": 2.66, "along c": 3.98}, "birefringence_at_long_wavelengths": 0.445, "birefringence_at_589_nm": 1.325, "abbe_number": null, "onset_of_direct_absorption_at_1_per_μm_eV": 2.06, "onset_above_band_gap_eV": 0.27, "onset_of_direct_absorption_at_10_per_μm_eV": 2.17, "direct_absorption_at_589_nm_per_μm": 3.7, "efficiency_of_an_ideal_solar_cell_0.5_μm_thick_by_direct_absorption_percent": 18.5}, "structure": {"cell": {"a": 4.095, "b": 13.785, "c": 10.43}, "sites": [["K", "4c", 0, 0.2594, 0.25], ["Ce", "4a", 0, 0, 0], ["Au", "4c", 0, 0.5538, 0.25], ["S", "4c", 0, 0.9356, 0.25], ["S", "8f", 0, 0.3695, 0.5426]], "relaxed_in": "r²SCAN+rVV10", "starting_structure": "a calculated one, made by putting other elements into a structure from the Materials Project or the Crystallography Open Database and relaxing it with the learned potential PET-OMat"}, "ground_state": {"method": "r²SCAN+rVV10", "program": "dft", "energy_above_hull_meV_per_atom": 17, "magnetic_order": "none"}, "notes_on_the_results": {"notes": ["Every transition is moved up by 0.96 eV, which makes the least direct gap 1.95 eV, as in HSE06. The band gap in HSE06 is 1.80 eV, and without phonons nothing is absorbed between the two.", "The transition across r²SCAN+rVV10's least direct gap, at the zone-boundary point k = (0, 1, 0), is forbidden or nearly so: its Kane energy 2|p|²/m is under 0.01 eV. The first transition at that point whose mean Kane energy is 1 eV or more lies 2.42 eV higher.", "Some polarisation reaches 1 per μm at 2.05 eV, and at 2.16 eV all of them do, a spread of 0.11 eV. By axis, it is first reached at 2.08 eV along a, 2.16 eV along b and 2.05 eV along c.", "Up to 9 eV, the mean ε₂, smoothed by 0.1 eV, has peaks of 5.7 at 2.6 eV, 4.8 at 3.4 eV, 7.8 at 5.7 eV and 6.8 at 8.0 eV.", "Light of 589 nm lies above the direct gap, so the index there is the real part of a complex one, which we haven't tested and which can change fast with the wavelength. The mean index doesn't rise from 656 nm to 486, where it is 3.02 and 2.88, so it has no Abbe number.", "Sunlight (AM1.5G) offers 19.8 mA/cm² above the band gap of 1.80 eV, of which a film 500 nm thick on a mirror, with no reflection at its front, absorbs 13.5 by direct transitions. With only the radiative loss of a perfect absorber with that gap, a film's efficiency would be 18.5%.", "Spin–orbit coupling, which is left out, narrows the least direct gap by 0.18 eV, and may move the onsets by as much. The absorption at 589 nm could then be much stronger.", "The remaining notes are on the crystal's structure and ground state.", "At its size, the gap in r²SCAN+rVV10 is typically 20 to 40% too narrow, by our tests, and can be under half the real one.", "Its Ce comes out tetravalent, with no moment, which is doubtful in a compound without N, O, F or Cl: in our tests Ce was trivalent in all 30 such compounds that had a gap and a measured structure, though most of their formulas ask for that. So the real crystal, if it exists, may have moments on Ce, and then a narrower gap or none, whatever the method's usual error."]}, "run_times": {"this_property": ["HSE06 single point with band energies (12 atoms, 81 k-points, bands at 6 k-points): 4.2 min on 16 vCPUs (Intel Xeon 6975P-C).", "r²SCAN+rVV10 single point with independent-particle optics (12 atoms, 120 k-points, 60-point k-mesh for the optics, 137 bands, k·p interpolation between the k-points): 1.9 min on 4 vCPUs (Intel Xeon).", "r²SCAN+rVV10 single point with independent-particle optics (12 atoms, 120 k-points, 1 k-point for the optics, 43 empty bands): 93 s on 4 vCPUs (Intel Xeon).", "Together these used 80 vCPU-minutes."]}}